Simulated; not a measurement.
{"series": "Core levels of the products of the adsorption of compounds of Ru on bare Ru(0001)", "what_changes": "the ligands", "about": "These values are gathered from the members' own records, and the series may have further members that aren't given here. A pair of members is compared in the methods that have both. The methods disagree on it if two put it in opposite orders, each by more than any stated margin, and it's otherwise too close to tell if one is within that margin. Signs are counted likewise. A percentage is null where the mean size is within the margin. Agreement between methods doesn't show that they're right.", "quantities": [{"quantity": "Ru 3d5/2 binding energy from the Fermi level, in eV", "methods_and_checks": ["Plane-wave PAW DFT in VASP 6.6.1, as the difference of total energies with and without a core hole, corrected on a surface for the hole's periodic images. Each functional takes the same structure, which r²SCAN+rVV10 in our DFT code relaxed, mostly from a learned potential's proposal. Each element's binding energies are tied to one measured line, so the functionals' agreement on their size shows little, and it's their changes between members that test them. The runs have a frozen core, and on our test molecules r²SCAN's 2p shifts of Al, Si, P and S were on average 6 to 7% larger than all-electron PySCF's, by up to 0.6 eV, and some metals' were off by as large a share or more. A small shift whose initial- and final-state parts nearly cancel can be off by a larger one. A member with unlike atoms of an element gives the sort that its note names. Unless the quantity names an element, that atom can be of another element from one member to the next, as the one that binds comes first. Outside metals each face has its own zero, its vacuum level, so a change of binding energy between faces includes that of their potentials, and spectra wouldn't show it as it stands. Members can differ in their site and coverage, and their own records have the known errors."], "members": [{"member": "RuO4", "note": "3d5/2 of Ru in O2Ru, bonded to 2 O, and to 2 Ru of the surface; its sort is unchecked against measurements", "r²SCAN": 281.15, "RPBE": 280.96, "PBEsol": 280.93}, {"member": "RuCp2", "note": "3d5/2 of Ru in C10H9Ru, bonded to 8 C, and to 3 Ru of the surface; its own record has a doubt; its sort is unchecked against measurements", "r²SCAN": 280.07, "RPBE": 280.07, "PBEsol": 280.04}, {"member": "Ru(chd)(CO)3", "note": "3d5/2 of Ru in C8H8O2Ru, bonded to 6 C, and to 2 Ru of the surface; its sort is unchecked against measurements", "r²SCAN": 280.12, "RPBE": 280.11, "PBEsol": 280.06}, {"member": "RuCpEt(CO)2", "note": "3d5/2 of Ru in C8H10ORu, bonded to 7 C, and to 3 Ru of the surface; its sort is unchecked against measurements", "r²SCAN": 280.34, "RPBE": 280.31, "PBEsol": 280.28}, {"member": "Ru(dmbd)(CO)3", "note": "3d5/2 of Ru in C9H10O3Ru, bonded to 4 C and O, and to 2 Ru of the surface; its sort is unchecked against measurements", "r²SCAN": 280.25, "RPBE": 280.21, "PBEsol": 280.16}, {"member": "Ru(C6H6)(chd)", "note": "3d5/2 of Ru in C12H13Ru, bonded to 8 C, and to 3 Ru of the surface; its own record has a doubt; its sort is unchecked against measurements", "r²SCAN": 280.08, "RPBE": 280.09, "PBEsol": 280.05}, {"member": "Ru(EtCp)2", "note": "3d5/2 of Ru in C14H18Ru, bonded to H and 6 C, and to 3 Ru of the surface; its sort is unchecked against measurements", "r²SCAN": 280.04, "RPBE": 280.01, "PBEsol": 279.97}], "agreement": {"margin": 0.1, "all methods": {"on_each_member's_sign": {"agree": 7, "disagree": 0}, "on_each_pair's_order": {"agree": 13, "disagree": 0, "too_close_to_tell": 8}}, "RPBE against r²SCAN": {"on_each_member's_sign": {"agree": 7, "disagree": 0}, "on_each_pair's_order": {"agree": 13, "disagree": 0, "too_close_to_tell": 8}, "mean_difference": -0.0414, "mean_absolute_difference_as_percent_of_the_mean_size": 0.0, "mean_absolute_difference_in_changes_between_members_as_percent_of_their_mean_size": 17.3}, "PBEsol against r²SCAN": {"on_each_member's_sign": {"agree": 7, "disagree": 0}, "on_each_pair's_order": {"agree": 13, "disagree": 0, "too_close_to_tell": 8}, "mean_difference": -0.08, "mean_absolute_difference_as_percent_of_the_mean_size": 0.0, "mean_absolute_difference_in_changes_between_members_as_percent_of_their_mean_size": 17.3}}}, {"quantity": "shift of the named atom's line from the free molecule's, in eV", "methods_and_checks": ["Plane-wave PAW DFT in VASP 6.6.1, as the difference of total energies with and without a core hole, corrected on a surface for the hole's periodic images. Each functional takes the same structure, which r²SCAN+rVV10 in our DFT code relaxed, mostly from a learned potential's proposal. Each element's binding energies are tied to one measured line, so the functionals' agreement on their size shows little, and it's their changes between members that test them. The runs have a frozen core, and on our test molecules r²SCAN's 2p shifts of Al, Si, P and S were on average 6 to 7% larger than all-electron PySCF's, by up to 0.6 eV, and some metals' were off by as large a share or more. A small shift whose initial- and final-state parts nearly cancel can be off by a larger one. A member with unlike atoms of an element gives the sort that its note names. Unless the quantity names an element, that atom can be of another element from one member to the next, as the one that binds comes first. Outside metals each face has its own zero, its vacuum level, so a change of binding energy between faces includes that of their potentials, and spectra wouldn't show it as it stands. Members can differ in their site and coverage, and their own records have the known errors."], "members": [{"member": "RuO4", "note": "3d5/2 of Ru in O2Ru, bonded to 2 O, and to 2 Ru of the surface; counted from free RuO4's Ru bonded to 4 O; its sort is unchecked against measurements", "r²SCAN": -9.45, "RPBE": -9.05, "PBEsol": -8.74}, {"member": "RuCp2", "note": "3d5/2 of Ru in C10H9Ru, bonded to 8 C, and to 3 Ru of the surface; counted from free RuCp2's Ru bonded to 10 C; its own record has a doubt; its sort is unchecked against measurements", "r²SCAN": -0.65, "RPBE": -0.72, "PBEsol": -0.5}, {"member": "Ru(chd)(CO)3", "note": "3d5/2 of Ru in C8H8O2Ru, bonded to 6 C, and to 2 Ru of the surface; counted from free Ru(chd)(CO)3's Ru bonded to 7 C; its sort is unchecked against measurements", "r²SCAN": -2.25, "RPBE": -2.25, "PBEsol": -2.0}, {"member": "RuCpEt(CO)2", "note": "3d5/2 of Ru in C8H10ORu, bonded to 7 C, and to 3 Ru of the surface; counted from free RuCpEt(CO)2's Ru bonded to 8 C; its sort is unchecked against measurements", "r²SCAN": -1.89, "RPBE": -1.89, "PBEsol": -1.63}, {"member": "Ru(dmbd)(CO)3", "note": "3d5/2 of Ru in C9H10O3Ru, bonded to 4 C and O, and to 2 Ru of the surface; counted from free Ru(dmbd)(CO)3's Ru bonded to 7 C; its sort is unchecked against measurements", "r²SCAN": -2.1, "RPBE": -2.13, "PBEsol": -1.88}, {"member": "Ru(C6H6)(chd)", "note": "3d5/2 of Ru in C12H13Ru, bonded to 8 C, and to 3 Ru of the surface; counted from free Ru(C6H6)(chd)'s Ru bonded to 10 C; its own record has a doubt; its sort is unchecked against measurements", "r²SCAN": -0.22, "RPBE": -0.33, "PBEsol": -0.11}, {"member": "Ru(EtCp)2", "note": "3d5/2 of Ru in C14H18Ru, bonded to H and 6 C, and to 3 Ru of the surface; counted from free Ru(EtCp)2's Ru bonded to 10 C; its sort is unchecked against measurements", "r²SCAN": -0.4, "RPBE": -0.49, "PBEsol": -0.29}], "agreement": {"margin": 0.1, "all methods": {"on_each_member's_sign": {"agree": 7, "disagree": 0}, "on_each_pair's_order": {"agree": 21, "disagree": 0}}, "RPBE against r²SCAN": {"on_each_member's_sign": {"agree": 7, "disagree": 0}, "on_each_pair's_order": {"agree": 21, "disagree": 0}, "mean_difference": 0.0143, "mean_absolute_difference_as_percent_of_the_mean_size": 4.1, "mean_absolute_difference_in_changes_between_members_as_percent_of_their_mean_size": 5.4}, "PBEsol against r²SCAN": {"on_each_member's_sign": {"agree": 7, "disagree": 0}, "on_each_pair's_order": {"agree": 21, "disagree": 0}, "mean_difference": 0.259, "mean_absolute_difference_as_percent_of_the_mean_size": 10.7, "mean_absolute_difference_in_changes_between_members_as_percent_of_their_mean_size": 6.7}}}, {"quantity": "O 1s binding energy from the Fermi level, in eV", "methods_and_checks": ["Plane-wave PAW DFT in VASP 6.6.1, as the difference of total energies with and without a core hole, corrected on a surface for the hole's periodic images. Each functional takes the same structure, which r²SCAN+rVV10 in our DFT code relaxed, mostly from a learned potential's proposal. Each element's binding energies are tied to one measured line, so the functionals' agreement on their size shows little, and it's their changes between members that test them. The runs have a frozen core, and on our test molecules r²SCAN's 2p shifts of Al, Si, P and S were on average 6 to 7% larger than all-electron PySCF's, by up to 0.6 eV, and some metals' were off by as large a share or more. A small shift whose initial- and final-state parts nearly cancel can be off by a larger one. A member with unlike atoms of an element gives the sort that its note names. Unless the quantity names an element, that atom can be of another element from one member to the next, as the one that binds comes first. Outside metals each face has its own zero, its vacuum level, so a change of binding energy between faces includes that of their potentials, and spectra wouldn't show it as it stands. Members can differ in their site and coverage, and their own records have the known errors."], "members": [{"member": "RuO4", "note": "1s of O, bonded to 3 Ru of the surface; its sort is unchecked against measurements", "r²SCAN": 530.22, "RPBE": 530.33, "PBEsol": 530.55}, {"member": "Ru(chd)(CO)3", "note": "1s of O in C8H8O2Ru, bonded to C, and to Ru of the surface; its sort is unchecked against measurements", "r²SCAN": 530.7, "RPBE": 530.73, "PBEsol": 530.86}, {"member": "RuCpEt(CO)2", "note": "1s of O in C8H10ORu, bonded to C, and to Ru of the surface; its sort is unchecked against measurements", "r²SCAN": 531.37, "RPBE": 531.34, "PBEsol": 531.46}, {"member": "Ru(dmbd)(CO)3", "note": "1s of O in C9H10O3Ru, bonded to C, and to Ru of the surface; its sort is unchecked against measurements", "r²SCAN": 530.59, "RPBE": 530.62, "PBEsol": 530.76}], "agreement": {"margin": 0.1, "all methods": {"on_each_member's_sign": {"agree": 4, "disagree": 0}, "on_each_pair's_order": {"agree": 5, "disagree": 0, "too_close_to_tell": 1}}, "RPBE against r²SCAN": {"on_each_member's_sign": {"agree": 4, "disagree": 0}, "on_each_pair's_order": {"agree": 6, "disagree": 0}, "mean_difference": 0.035, "mean_absolute_difference_as_percent_of_the_mean_size": 0.0, "mean_absolute_difference_in_changes_between_members_as_percent_of_their_mean_size": 11.8}, "PBEsol against r²SCAN": {"on_each_member's_sign": {"agree": 4, "disagree": 0}, "on_each_pair's_order": {"agree": 5, "disagree": 0, "too_close_to_tell": 1}, "mean_difference": 0.187, "mean_absolute_difference_as_percent_of_the_mean_size": 0.0, "mean_absolute_difference_in_changes_between_members_as_percent_of_their_mean_size": 20.5}}}, {"quantity": "shift from the substrate's own line, of a surface atom that the species has changed, in eV", "methods_and_checks": ["Plane-wave PAW DFT in VASP 6.6.1, as the difference of total energies with and without a core hole, corrected on a surface for the hole's periodic images. Each functional takes the same structure, which r²SCAN+rVV10 in our DFT code relaxed, mostly from a learned potential's proposal. Each element's binding energies are tied to one measured line, so the functionals' agreement on their size shows little, and it's their changes between members that test them. The runs have a frozen core, and on our test molecules r²SCAN's 2p shifts of Al, Si, P and S were on average 6 to 7% larger than all-electron PySCF's, by up to 0.6 eV, and some metals' were off by as large a share or more. A small shift whose initial- and final-state parts nearly cancel can be off by a larger one. A member with unlike atoms of an element gives the sort that its note names. Unless the quantity names an element, that atom can be of another element from one member to the next, as the one that binds comes first. Outside metals each face has its own zero, its vacuum level, so a change of binding energy between faces includes that of their potentials, and spectra wouldn't show it as it stands. Members can differ in their site and coverage, and their own records have the known errors."], "members": [{"member": "RuO4", "note": "3d5/2 of surface Ru bonded to 9 Ru, and to O of the species; its sort is unchecked against measurements", "r²SCAN": 0.01, "RPBE": -0.01, "PBEsol": 0.0}, {"member": "RuCp2", "note": "3d5/2 of surface Ru bonded to H and 9 Ru, and to C of the species; its own record has a doubt; its sort is unchecked against measurements", "r²SCAN": -0.2, "RPBE": -0.19, "PBEsol": -0.18}, {"member": "Ru(chd)(CO)3", "note": "3d5/2 of surface Ru bonded to 9 Ru, and to 2 C of the species; its sort is unchecked against measurements", "r²SCAN": -0.24, "RPBE": -0.22, "PBEsol": -0.22}, {"member": "RuCpEt(CO)2", "note": "3d5/2 of surface Ru bonded to 9 Ru, and to C and Ru of the species; its sort is unchecked against measurements", "r²SCAN": -0.28, "RPBE": -0.25, "PBEsol": -0.24}, {"member": "Ru(dmbd)(CO)3", "note": "3d5/2 of surface Ru bonded to 9 Ru, and to C and Ru of the species; its sort is unchecked against measurements", "r²SCAN": -0.3, "RPBE": -0.28, "PBEsol": -0.28}, {"member": "Ru(C6H6)(chd)", "note": "3d5/2 of surface Ru bonded to H and 9 Ru, and to C of the species; its own record has a doubt; its sort is unchecked against measurements", "r²SCAN": -0.24, "RPBE": -0.23, "PBEsol": -0.21}, {"member": "Ru(EtCp)2", "note": "3d5/2 of surface Ru bonded to 9 Ru, and to C and Ru of the species; its sort is unchecked against measurements", "r²SCAN": -0.23, "RPBE": -0.21, "PBEsol": -0.2}], "agreement": {"margin": 0.1, "all methods": {"on_each_member's_sign": {"agree": 6, "disagree": 0, "too_close_to_tell": 1}, "on_each_pair's_order": {"agree": 6, "disagree": 0, "too_close_to_tell": 15}}, "RPBE against r²SCAN": {"on_each_member's_sign": {"agree": 6, "disagree": 0, "too_close_to_tell": 1}, "on_each_pair's_order": {"agree": 6, "disagree": 0, "too_close_to_tell": 15}, "mean_difference": 0.0129, "mean_absolute_difference_as_percent_of_the_mean_size": 8.7, "mean_absolute_difference_in_changes_between_members_as_percent_of_their_mean_size": 16.4}, "PBEsol against r²SCAN": {"on_each_member's_sign": {"agree": 6, "disagree": 0, "too_close_to_tell": 1}, "on_each_pair's_order": {"agree": 6, "disagree": 0, "too_close_to_tell": 15}, "mean_difference": 0.0214, "mean_absolute_difference_as_percent_of_the_mean_size": 11.3, "mean_absolute_difference_in_changes_between_members_as_percent_of_their_mean_size": 16.4}}}, {"quantity": "C 1s binding energy from the Fermi level, in eV", "methods_and_checks": ["Plane-wave PAW DFT in VASP 6.6.1, as the difference of total energies with and without a core hole, corrected on a surface for the hole's periodic images. Each functional takes the same structure, which r²SCAN+rVV10 in our DFT code relaxed, mostly from a learned potential's proposal. Each element's binding energies are tied to one measured line, so the functionals' agreement on their size shows little, and it's their changes between members that test them. The runs have a frozen core, and on our test molecules r²SCAN's 2p shifts of Al, Si, P and S were on average 6 to 7% larger than all-electron PySCF's, by up to 0.6 eV, and some metals' were off by as large a share or more. A small shift whose initial- and final-state parts nearly cancel can be off by a larger one. A member with unlike atoms of an element gives the sort that its note names. Unless the quantity names an element, that atom can be of another element from one member to the next, as the one that binds comes first. Outside metals each face has its own zero, its vacuum level, so a change of binding energy between faces includes that of their potentials, and spectra wouldn't show it as it stands. Members can differ in their site and coverage, and their own records have the known errors."], "members": [{"member": "RuCp2", "note": "1s of C in C10H9Ru, bonded to H and 2 C, and to 2 Ru of the surface; its own record has a doubt; its sort is unchecked against measurements", "r²SCAN": 284.55, "RPBE": 284.59, "PBEsol": 284.72}, {"member": "Ru(chd)(CO)3", "note": "1s of C in CO, bonded to O, and to 3 Ru of the surface; its sort is unchecked against measurements", "r²SCAN": 285.03, "RPBE": 284.99, "PBEsol": 285.19}, {"member": "RuCpEt(CO)2", "note": "1s of C in CO, bonded to O, and to 3 Ru of the surface; its sort is unchecked against measurements", "r²SCAN": 284.93, "RPBE": 284.91, "PBEsol": 285.11}, {"member": "Ru(dmbd)(CO)3", "note": "1s of C in C9H10O3Ru, bonded to O, and to 3 Ru of the surface; its sort is unchecked against measurements", "r²SCAN": 284.79, "RPBE": 284.8, "PBEsol": 284.99}, {"member": "Ru(C6H6)(chd)", "note": "1s of C in C12H13Ru, bonded to H and 2 C, and to 2 Ru of the surface; its own record has a doubt; its sort is unchecked against measurements", "r²SCAN": 284.69, "RPBE": 284.7, "PBEsol": 284.82}, {"member": "Ru(EtCp)2", "note": "1s of C in C14H18Ru, bonded to 2 C and Ru, and to Ru of the surface; its sort is unchecked against measurements", "r²SCAN": 283.76, "RPBE": 283.84, "PBEsol": 284.02}], "agreement": {"margin": 0.1, "all methods": {"on_each_member's_sign": {"agree": 6, "disagree": 0}, "on_each_pair's_order": {"agree": 12, "disagree": 0, "too_close_to_tell": 3}}, "RPBE against r²SCAN": {"on_each_member's_sign": {"agree": 6, "disagree": 0}, "on_each_pair's_order": {"agree": 13, "disagree": 0, "too_close_to_tell": 2}, "mean_difference": 0.0133, "mean_absolute_difference_as_percent_of_the_mean_size": 0.0, "mean_absolute_difference_in_changes_between_members_as_percent_of_their_mean_size": 10.3}, "PBEsol against r²SCAN": {"on_each_member's_sign": {"agree": 6, "disagree": 0}, "on_each_pair's_order": {"agree": 12, "disagree": 0, "too_close_to_tell": 3}, "mean_difference": 0.183, "mean_absolute_difference_as_percent_of_the_mean_size": 0.1, "mean_absolute_difference_in_changes_between_members_as_percent_of_their_mean_size": 10.3}}}]}